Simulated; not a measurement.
{"formula": "C5H7Cl3N2O", "space_group": "P2_1/c", "property": "band gap", "method": {"name": "HSE06, without phonons or spin–orbit coupling, but for the values that name the coupling", "program": "dft", "known_error": ""}, "notes": ["HSE06's band edges were sought on its k-mesh, at points where the ground state's bands lie at or near their edges, and where its own levels pointed to a narrower gap. So a place that symmetry doesn't fix is usually taken from those bands, and is only rough.", "Coordinates of k are in the reciprocal axes of the conventional cell."], "structure": {"cell": {"a": 6.57, "b": 16.8, "c": 7.71, "beta": 94.55}, "sites": [["C", "4e", 0.0197, 0.0219, 0.2309], ["C", "4e", 0.0433, 0.1656, 0.2553], ["C", "4e", 0.1183, 0.0915, 0.199], ["C", "4e", 0.1564, 0.5238, 0.1773], ["C", "4e", 0.2272, 0.5949, 0.1209], ["H", "4e", 0.0793, 0.5343, 0.6869], ["H", "4e", 0.0568, 0.2148, 0.7707], ["H", "4e", 0.1835, 0.7166, 0.1183], ["H", "4e", 0.2558, 0.2426, 0.1628], ["H", "4e", 0.3614, 0.6022, 0.0501], ["H", "4e", 0.432, 0.7009, 0.8335], ["H", "4e", 0.4531, 0.7376, 0.4839], ["O", "4e", 0.4775, 0.2174, 0.5658], ["N", "4e", 0.1259, 0.6623, 0.1553], ["N", "4e", 0.1247, 0.2359, 0.2255], ["Cl", "4e", 0.2446, 0.6598, 0.6149], ["Cl", "4e", 0.2804, 0.0633, 0.6329], ["Cl", "4e", 0.334, 0.0919, 0.0876]], "relaxed_in": "r²SCAN+rVV10", "starting_structure": "a measured one from the Crystallography Open Database"}, "values": {"band_gap_eV": 3.42, "gap_type": "direct", "valence_top_at": "near k = (0, 0, 0.43)", "conduction_bottom_at": "near k = (0, 0, 0.43)", "least_direct_gap_eV": 3.42, "band_gap_with_spin_orbit_eV": 3.42}, "ground_state": {"method": "r²SCAN+rVV10", "program": "dft", "energy_above_hull_meV_per_atom": 178, "band_gap_eV": 2.64, "magnetic_order": "none"}, "notes_on_the_results": {"notes": ["Spin–orbit coupling doesn't change the gap in r²SCAN on this structure, and so is taken not to change HSE06's."]}, "run_times": {"this_property": ["HSE06 single point with band energies (72 atoms, 8 k-points, bands at 7 k-points): 46 s on 32 vCPUs (Intel Xeon).", "r²SCAN single point, 2 runs (72 atoms): 6 s (12 k-points) and 18 s (56 k-points) on 16 vCPUs (AMD EPYC).", "r²SCAN single point with band energies, 3 runs (72 atoms, 12 k-points): from 13 s (bands at 23 k-points) to 59 s (bands at 40 k-points) on 16 vCPUs, summing to 89 s.", "r²SCAN+SOC single point with band energies (72 atoms, 12 k-points, with a search for the band edges over many further k-points): 55 s on 16 vCPUs (Intel Xeon).", "Together these used 69 vCPU-minutes.", "Of these, the runs added for a study of the band edges with spin–orbit coupling (methods run: r²SCAN, r²SCAN+SOC) used 45 vCPU-minutes.", "A calculation may also rest on runs that weren't added for it."]}}